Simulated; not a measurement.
{"formula": "Ta5Ru6Sn", "space_group": "P2/m", "property": "optical response and colour of a metal", "method": {"name": "r²SCAN", "program": "dft", "known_error": "In our tests on 21 metals, its reflectance near 633 nm missed the measured one by 4 percentage points in the median, but by 19 to 28 in copper, TiN and AuAl₂, and in an earlier test by 38 in VN."}, "notes": ["The spectrum is that of independent particles, without local fields or spin–orbit coupling. The free electrons' damping isn't calculated, but taken as 0.1 eV. The transitions between bands are smeared by 0.1 eV, and their lifetimes, which would smooth peaks and dips, are left out.", "A reflectance is a flat surface's at normal incidence, and the colour is that of its mirror reflection in daylight. They and ε are means over polarisations. The film is free-standing and has that mean ε, and the sunlight is AM1.5G. The sphere is far smaller than the wavelength, and a value for a range is a mean over photon energy.", "The lowest plasmon is taken as the first energy at which ε₁ rises through zero with an ε₂ under 2, or under 5 if that zero is sharp. The strongest peak of energy loss can lie far higher. Over 8 eV ε₁ often grazes zero, so the plasmon can be many eV wide, and another zero could have counted. Its energy hasn't been tested against measurement."], "values": {"unscreened_plasma_energy_of_free_electrons_eV": 3.28, "least_unscreened_plasma_energy_over_polarisations_eV": 2.37, "polarisation_of_plasmon_and_onset": "in the direction in which the crystal conducts best", "lowest_plasmon_eV": 15.29, "interband_onset_eV": null, "reflectance_percent": {"450 nm": 54, "550 nm": 54, "633 nm": 55, "650 nm": 55}, "permittivity_at_633_nm": {"ε1": 12, "ε2": 29}, "interband_ε2": {"0.5 eV": 37, "0.75 eV": 23, "1 eV": 24, "1.25 eV": 28, "1.5 eV": 30, "2 eV": 28, "3 eV": 28, "5 eV": 15}, "colour_CIELAB": {"L*": 79, "a*": 1, "b*": 0, "C*": 1}, "sunlight_absorbed_by_an_opaque_piece_percent": 44, "daylight_through_a_10_nm_film_percent": 15, "width_of_hyperbolic_range_eV": 0.0, "absorption_of_a_small_sphere_in_water_um2_per_um3": {"400 to 700 nm": 7.7, "700 to 1350 nm": 3.1}, "mean_interband_ε2_from_800_to_2500_nm": 27}, "structure": {"cell": {"a": 4.53, "b": 6.099, "c": 7.065, "beta": 103.75}, "sites": [["Ta", "1a", 0, 0, 0], ["Ta", "2m", 0.3538, 0, 0.6574], ["Ta", "2n", 0.3529, 0.5, 0.6585], ["Ru", "2j", 0.5, 0.2453, 0], ["Ru", "4o", 0.13, 0.2477, 0.3216], ["Sn", "1b", 0, 0.5, 0]], "relaxed_in": "r²SCAN", "starting_structure": "a calculated one from the Alexandria database"}, "ground_state": {"method": "r²SCAN", "program": "dft", "energy_above_hull_meV_per_atom": 42, "magnetic_order": "none"}, "notes_on_the_results": {"notes": ["The free electrons' plasma energy is 3.28 eV (3.8 along b, 3.5 nearly perpendicular to the bc plane and 2.4 at 8° from c). The plasmon is given for light polarised in the direction in which the crystal conducts best. That polarisation's ε₁ first rises through zero at 0.72 eV, but with an ε₂ of 23 that is too damped to count as a plasmon. The lowest zero that is sharp, or has little loss, is the plasmon at 15.29 eV.", "Up to 8 eV, the mean ε₂ of the transitions between bands has a local peak of 30 at 1.7 eV. For light polarised in the direction in which the crystal conducts best, the ε₂ of the transitions between bands is already over 1 at 0.3 eV, the lowest energy that is looked at, so no onset is given. A clear window, in which it stays under 1 just above the plasmon, is looked for only where the plasmon lies under 5 eV.", "At 633 nm, depending on the polarisation, the reflectance runs from 50 to 59%, a contrast of 9 points.", "The absorption of a small sphere of it in water has no strong, clear peak between 0.5 and 5 eV, but rises to 35 μm² per μm³ by 5 eV. The sphere's plasmon needs ε₁ near −3.5 and a small ε₂.", "From 3.27 eV to 4.13 eV, ε₁ is negative for one polarisation and positive for another, and that is the widest of several such stretches. But to count as hyperbolic it has to be larger in size than ε₂ in both, and no such range is 0.05 eV wide. Within that stretch it comes nearest at 3.42 eV, where ε is −1.8 + 25i at 27° from c and 1.9 + 26i at 40° from a."]}, "run_times": {"this_property": ["r²SCAN single point with independent-particle optics (12 atoms, 300 k-points, 75-point k-mesh for the optics, 202 bands, k·p interpolation between the k-points): 62 s on 16 vCPUs (AMD EPYC)."]}}